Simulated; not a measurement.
{"film": "amorphous In–Ga–Zn oxide (In:Ga:Zn = 1:2:1)", "defect": "an oxygen vacancy", "series": "Oxygen vacancies in amorphous In–Ga–Zn oxide (In:Ga:Zn = 1:2:1), from site to site", "method": "Plane-wave PAW DFT in our DFT code, at the one k-point (¼, ¼, ¼) and at the film's own fixed lattice. r²SCAN found the structures, with the middle of a smooth cutoff at 330 eV in the searches and then at 540 eV. HSE06, DD-PBE0 and HISS are single points at those structures, at 510 eV. DD-PBE0 has 1/ε∞ = 0.287 of exact exchange, by the film's calculated ε∞, and HISS is a double range-separated hybrid. An even number of electrons was relaxed without spin, and then tested for a lower magnetic state in r²SCAN, but in the hybrids only at saddles with a narrow gap. \"HSE06, relaxed\" is no single point, but has each structure converged again in HSE06. At each charge DFT relaxed starting structures about the site, and for a full shell that stayed there a learned potential proposed more. The lowest form at the site was taken, which needn't be the lowest in the cell. Where hops were searched, it then settled, step by step, into any lower minimum that it reaches with its electrons kept, either over less than 0.2 eV or, if that minimum is no hop away, by a way no higher than its lowest hop. Values are for the settled form unless they say otherwise. A vacancy lies at that O site of the perfect film which is left over when all O are matched to those by the least movement, so it can move while trapped electrons stay on some of the same metals. An ionised one often settles at another site, and its main level then includes that move. Annealing, which wasn't done, would let an ionised one find lower sites and the glass close up further about it, and so raise its levels. A formation energy has the Fermi level at the conduction edge, counts O from ½O₂ and H from ½H₂ at rest, and has Kumagai and Oba's correction for a charge's images. A level (q/q′) is the Fermi level at which those charges tie. Levels are counted from the same method's conduction edge in the perfect cell, with its atoms at rest, so a negative one is in the gap and a positive one in the band. That edge is at Γ, from a 2×2×2 mesh. Electrons that spread over more than a quarter of the atoms are the band's, and give no value. Atoms' shares and charges, lengths and harmonic wavenumbers are r²SCAN's. A free energy adds the ideal gas and three modes for each atom that comes or goes, and no other change in the film's vibrations or edges. To see whether the glass itself had relaxed, each full shell's form was undone, with any missing O put back in the best of up to 25 holes. A form one hop away wasn't, and may include such a gain. It's the end of one of the lowest few hops, and others may end lower. In, Ga and Zn count as bonded to O within 2.65, 2.35 and 2.5 Å, and to H within 2.45, 2.2 and 2.25. A bond to O is broken or made if it passes that by 0.15 Å on both sides. Coordinates are in Å from the O, the vacant site, the H or the middle of two H.", "film's_making": "The film is modelled by 8 cubic, periodic and stoichiometric cells of 171 atoms, with no surface and no hydrogen of their own. A learned potential cooled each from a melt, at 10 K/ps from 1,900 to 700 K, at no pressure. r²SCAN relaxed the cells to zero pressure, though a cube keeps a shear stress of about 1 GPa, and aged them: it put a vacancy (neutral, and +2) or a proton at each O, or a hydride beside each metal atom, relaxed, undid that and relaxed again, and kept any form that was over 0.04 eV lower with no O–O or metal–metal bond. A wider search can still find lower ones. A sputtered or ALD film isn't made so, and its structure may differ.", "known_errors": "At 34 sites r²SCAN's search was repeated with twice the effort and another seed. Of their 60 forms, 49 kept their energy within 0.05 eV. Seven came out lower, by up to 0.4 eV (about 30% of r²SCAN's gap), and four higher, by up to 0.75. Forms in five compositions were relaxed again in cells eight times as large, in r²SCAN at the lower cutoff and with no new search. Some bare vacancies then gave their electrons to the band, and fell by 0.4 to 1.5 eV (30% of r²SCAN's gap or more), so the small cell can hold forms that a film wouldn't. They were all three neutral ones whose filled level lay within 0.3 eV of the conduction edge, three of 13 from there to 0.7, and seven of nine at +1 within 0.6, but none of 13 deeper forms. With electrons kept at the defect, 39 levels moved by 0.05 eV (root mean square; 4% of that gap), and 81 formation energies by 0.06, but 20 others, in which more than five atoms move over 0.5 Å, by 0.18 (15%). At the same structures, 16 r²SCAN levels differed in VASP by 0.04 eV, and 40 formation energies by 0.07 (root mean squares; 3 and 5% of the gap). From each method's conduction edge, 29 levels lay on average 0.57 eV higher in r²SCAN than in the RPA with G₀W₀'s edge, and 0.40 higher in HSE06 (19 and 14% of G₀W₀'s gap). DD-PBE0's and HISS's differed from the RPA's by 2 and 5% of it (root mean squares), though their gaps are 17% wider. Where the ionised vacancy barely stays at its site, how far it settles depends on the search. ", "lab_check": "We found no measured thermodynamic level or formation energy of this defect in an amorphous film, so those and their trends with composition are unchecked. In crystalline ZnO, each method makes the vacancy deep, with no stable +1 charge, as is observed. Its filled level's depth there was 32% (1.0 eV) less than its absorption peak's energy in HSE06, which misses our bar of 0.8 eV, and 9 to 11% less in DD-PBE0 and HISS. With no bar set, 53 neutral vacancies' filled levels in amorphous InGaZnO₄ were compared with the mean optical depths of states in two sorts of transistor, which were put down to vacancies only by comparison with DFT. On average HSE06's were 17 and 31% too shallow, DD-PBE0's 36 and 13% too deep, and HISS's within 15%. HSE06's gap of amorphous InGaZnO₄ is 21% under measured ones, and DD-PBE0's and HISS's are 8 to 9% over.", "cell": {"atoms": "In18 Ga36 Zn18 O99", "side_Å": 12.86, "film's_density_g/cm³": 5.66}, "site": "cell 1, site 136 (Ga3), an O that was chosen at random, apart from its cell's others", "that_O_in_the_perfect_film": {"its_metals_(and_how_many_O_each_has)": "Ga at 1.88 Å (5 O), Ga at 1.93 Å (5 O), Ga at 1.98 Å (5 O)", "Bader_charge_e": -1.35, "electron's_potential_energy_over_the_mean_at_O_eV": 0.25, "atoms_within_3.5_Å_xyz": "O 0.00 0.00 0.00; Ga -1.77 0.26 -0.55; Ga 1.65 0.57 0.82; Ga 0.98 -1.07 -1.35; Zn -0.85 0.02 2.37; O 2.42 -1.00 -0.10; O 0.89 1.01 2.50; O -0.39 -2.21 -1.74; O -2.52 0.09 1.37; O -1.56 0.37 -2.39; O 2.08 1.99 -0.36; O 1.38 0.33 -2.54; O -0.12 -1.76 2.45; O -2.53 2.01 -0.31; O -3.04 -1.26 -0.63; Ga 1.76 2.09 -2.18"}, "cell's_gap_eV": {"r²SCAN": 1.49, "HSE06": 2.67, "DD-PBE0": 3.74, "HISS": 3.58, "HSE06, relaxed": 2.74}, "calculated_static_permittivity_in_the_correction": 12.2, "charges": [{"charge": "+2", "starting_structures": "28", "film's_change": {"furthest_move": "O by 1.36 Å", "move_over_0.5_Å": "3 O, 1 Ga and 1 Zn", "bonds_broken": "1 In–O, 2 Ga–O and 3 Zn–O", "bonds_made": "2 Ga–O and 2 Zn–O"}, "atoms_within_3.5_Å_xyz": "O -0.54 -1.45 -0.64; Ga -1.84 -0.04 -0.68; Ga 1.12 -1.21 -1.32; Ga 1.86 0.91 0.87; O 1.08 2.00 -0.38; O 2.39 -0.64 -0.08; Zn -0.92 0.03 2.54; O -2.43 -0.04 1.34; O 0.87 1.03 2.43; O -2.16 1.79 -0.32; O 1.36 0.21 -2.57; O -1.59 0.24 -2.53; O -0.15 -1.71 2.61; Zn -0.75 3.04 0.04; Ga 1.58 2.02 -2.19", "formation_energy_eV": {"r²SCAN": 3.21, "HSE06": 3.43, "DD-PBE0": 4.38, "HISS": 4.41, "HSE06, relaxed": 3.51}, "of_which_the_images'_correction_in_r²SCAN_eV": 0.3, "a_lower_form_one_hop_away": {"hop": "the vacancy moves", "barrier_in_r²SCAN_eV": 0.73, "formation_energy_eV": {"r²SCAN": 2.53, "HSE06": 2.76, "DD-PBE0": 3.7, "HISS": 3.84, "HSE06, relaxed": 2.83}}}, {"charge": "+1", "starting_structures": "6, of which 4 gave electrons to the conduction band", "trapped_electrons": {"of_the_highest_filled_level": "Ga with 3 O has 34% (and gains 0.60 e), Ga with 5 O has 7% (and gains 0.11 e)", "closest_of_those_metals": "Ga–Ga at 3.04 Å, against 3.70 in the perfect film"}, "film's_change": {"furthest_move": "Ga by 1.54 Å", "move_over_0.5_Å": "1 Ga, 3 O and 1 Zn", "bonds_broken": "1 In–O, 3 Ga–O and 3 Zn–O", "bonds_made": "3 Ga–O and 3 Zn–O"}, "trapped_electrons'_Kohn–Sham_level_eV": {"r²SCAN": -1.06, "HSE06": -1.67, "DD-PBE0": -2.65, "HISS": -2.33, "HSE06, relaxed": -1.65}, "formation_energy_eV": {"r²SCAN": 4.67, "HSE06": 4.78, "DD-PBE0": 5.3, "HISS": 5.55, "HSE06, relaxed": 4.82}, "of_which_the_images'_correction_in_r²SCAN_eV": 0.1}, {"charge": "0", "starting_structures": "31, of which 9 gave electrons to the conduction band", "trapped_electrons": {"in_a_bond_whose_level_is_mixed_with_r²SCAN's_highest_valence_state,_or_lies_under_it": "Ga with 4 O (and gains 0.40 e), Ga with 3 O (and gains 0.87 e)", "closest_of_those_metals": "Ga–Ga at 2.61 Å, against 3.70 in the perfect film"}, "film's_change": {"furthest_move": "Ga by 1.54 Å", "move_over_0.5_Å": "1 Ga and 1 O", "bonds_broken": "2 Ga–O and 1 Zn–O", "bonds_made": "1 Ga–O and 2 Zn–O"}, "atoms_within_3.5_Å_xyz": "Ga 0.40 1.47 0.59; Ga -1.73 0.40 -0.48; Ga 1.36 -1.28 -1.47; O -0.36 -1.86 -1.46; O 1.96 1.85 -0.37; Zn -0.95 -0.01 2.58; O 0.79 1.10 2.43; O -1.57 0.48 -2.33; O -2.53 0.17 1.41; O 1.42 0.25 -2.54; O -0.15 -1.74 2.34; O 2.66 -1.35 -0.20; O -3.00 -1.19 -0.58", "trapped_electrons'_Kohn–Sham_level_eV": {"HSE06": -2.04, "DD-PBE0": -3.01, "HISS": -2.69, "HSE06, relaxed": -2.08}, "formation_energy_eV": {"r²SCAN": 4.09, "HSE06": 3.95, "DD-PBE0": 4.02, "HISS": 4.34, "HSE06, relaxed": 3.94}}], "level_(+2/0)_from_the_conduction_edge_eV": {"r²SCAN": 0.44, "HSE06": 0.26, "DD-PBE0": -0.18, "HISS": -0.03, "HSE06, relaxed": 0.22}, "that_level_with_the_lower_forms_one_hop_away_eV": {"r²SCAN": 0.78, "HSE06": 0.59, "DD-PBE0": 0.16, "HISS": 0.25, "HSE06, relaxed": 0.56}, "stable_charge_at_the_conduction_edge,_before_any_hop": {"r²SCAN": "+2", "HSE06": "+2", "DD-PBE0": "0", "HISS": "0", "HSE06, relaxed": "+2"}, "those_methods_agree_on_it": false, "levels_with_every_charge_at_the_chosen_site_eV": {"(+2/+1)": {"r²SCAN": 1.47, "HSE06": 1.35, "DD-PBE0": 0.93, "HISS": 1.14, "HSE06, relaxed": 1.31}, "(+1/0)": {"r²SCAN": -0.58, "HSE06": -0.83, "DD-PBE0": -1.28, "HISS": -1.21, "HSE06, relaxed": -0.87}}, "correlation_energy_U_there,_the_second_electron's_level_less_the_first's_eV": {"r²SCAN": -2.05, "HSE06": -2.18, "DD-PBE0": -2.21, "HISS": -2.34, "HSE06, relaxed": -2.18}, "notes": ["In DD-PBE0 and HISS, the other charge is the stable one after that hop."], "note_on_the_runs": "A run of rough relaxations has up to four, with the time of all and the steps of the longest.", "run_times": ["rough r²SCAN relaxations of a search, in our DFT code, 26 runs (170 to 171 atoms): 63 to 672 s each on 8 vCPUs (AMD EPYC).", "relaxations with a learned potential, and not DFT, 2 runs (170 atoms): 4 to 5 s each on one shared H100.", "rough r²SCAN relaxations of a search, in our DFT code, 12 runs (170 to 171 atoms): 199 to 1,859 s each on 4 vCPUs (AMD EPYC, Intel Xeon).", "r²SCAN relaxation and single point, in our DFT code, 3 runs (170 atoms): 199 to 1,340 s each on 8 vCPUs (AMD EPYC, Intel Xeon).", "single points in HSE06, DD-PBE0, HISS, with the search for lower states, in our DFT code, 2 runs (170 to 171 atoms): 40 to 46 s each on one H200.", "HSE06 relaxation and single point, in our DFT code, 2 runs (170 to 171 atoms): 20 to 29 s each on one H200.", "single points in HSE06, DD-PBE0, HISS, with the search for lower states, in our DFT code, 2 runs (170 atoms): 40 to 130 s each on one H100.", "HSE06 relaxation and single point, in our DFT code, 2 runs (170 atoms): 27 to 79 s each on one H100.", "the molecule O₂ in each method, in our DFT code (2 atoms): 88 s on one H200.", "r²SCAN force constants by finite differences, in our DFT code (171 atoms): 210 s on 8 vCPUs (AMD EPYC).", "r²SCAN relaxation and single point, in our DFT code (171 atoms): 17 s on one H200.", "single points in r²SCAN, HSE06, DD-PBE0, HISS, with the search for lower states, in our DFT code (171 atoms): 133 s on one H200.", "single points in HSE06, with the search for lower states, in our DFT code (171 atoms): 36 s on one H200."]}